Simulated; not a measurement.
{"formula": "MgHg4S5", "space_group": "I-4m2", "property": "Seebeck coefficient against doping and temperature", "of": {"carriers": "holes"}, "method": {"name": "Boltzmann equation at a constant relaxation time, on HSE06's bands with spin–orbit coupling", "program": "The DFT code and BoltzTraP2 26.3.1", "known_error": "In our tests on 16 doped crystals with gaps under 1 eV in r²SCAN, it missed 66 measured coefficients by 20 μV/K in the median, and nine in ten by under 70. Our tests had bands that were fitted to HSE06's levels at fewer k-points. Our checks add no k-points between the lines that a note describes, so a value can occasionally be off by several times what they show, above all where many bands cross near an edge, as in a supercell."}, "notes": ["Each mass is that of one parabolic band with as many holes and the same conductivity or Seebeck coefficient.", "The values without an axis are for grains of all orientations side by side.", "While one sign of carrier conducts, the coefficient depends on how the relaxation time changes with energy, and not on its length. The second set of values has scattering in proportion to the density of states, which in doped crystals missed measurements by more, nearly always falling short, and sometimes had the wrong sign.", "The highest power factor is sought among the dopings of 10¹⁷ to 10²¹ per cm³ that give the coefficient the carriers' own sign, and leave the Fermi level within 0.5 eV of the gap.", "Doping only moves the Fermi level in the static crystal's bands, which is crude at 10²¹ per cm³. Phonon drag and polarons are left out, and whether the crystal can be so doped or so heated isn't calculated."], "caution": "Some of these results are doubtful; see the notes after them.", "values": {"net_doping_per_cm3": [1e+18, 1e+19, 1e+20, 1e+21], "seebeck_coefficient_microvolt_per_K": {"300 K": [561, 364, 179, 45], "600 K": [648, 450, 256, 94], "900 K": [598, 501, 306, 131]}, "seebeck_coefficient_with_scattering_by_density_of_states_microvolt_per_K": {"300 K": [492, 298, 130, 18], "600 K": [591, 398, 209, 59], "900 K": [-412, 404, 258, 92]}, "seebeck_coefficient_by_axis_microvolt_per_K": {"a": {"300 K": [569, 372, 185, 44], "600 K": [652, 454, 259, 92], "900 K": [620, 503, 307, 130]}, "c": {"300 K": [518, 321, 133, 67], "600 K": [615, 417, 228, 108], "900 K": [421, 484, 294, 136]}}, "conductivity_over_relaxation_time_1e18_per_ohm_m_s": {"300 K": [0.028, 0.28, 2.7, 21], "600 K": [0.025, 0.25, 2.5, 21], "900 K": [0.025, 0.23, 2.3, 20]}, "conductivity_over_relaxation_time_by_axis_1e18_per_ohm_m_s": {"a": {"300 K": [0.035, 0.35, 3.6, 29], "600 K": [0.034, 0.34, 3.3, 29], "900 K": [0.033, 0.31, 3.1, 28]}, "c": {"300 K": [0.013, 0.13, 1.1, 5.2], "600 K": [0.0084, 0.083, 0.76, 5.7], "900 K": [0.0085, 0.069, 0.66, 5.7]}}, "undoped_seebeck_coefficient_microvolt_per_K": {"600 K": -612, "900 K": -405}, "undoped_seebeck_coefficient_with_scattering_by_density_of_states_microvolt_per_K": {"600 K": -767, "900 K": -500}, "undoped_seebeck_coefficient_by_axis_microvolt_per_K": {"a": {"600 K": -562, "900 K": -366}, "c": {"600 K": -744, "900 K": -508}}, "undoped_conductivity_over_relaxation_time_1e18_per_ohm_m_s": {"600 K": 0.00054, "900 K": 0.02}, "undoped_conductivity_over_relaxation_time_by_axis_1e18_per_ohm_m_s": {"a": {"600 K": 0.00058, "900 K": 0.022}, "c": {"600 K": 0.00044, "900 K": 0.016}}, "undoped_carriers_of_each_sign_per_cm3": {"600 K": 2300000000000000.0, "900 K": 9.8e+16}, "fermi_level_below_the_valence_band_top_eV": {"300 K": [-0.1, -0.03, 0.04, 0.2], "600 K": [-0.26, -0.14, -0.01, 0.19], "900 K": [-0.44, -0.26, -0.07, 0.17]}, "conductivity_mass_in_electron_masses": {"300 K": [1.0, 1.0, 1.0, 1.3], "600 K": [1.1, 1.1, 1.1, 1.3], "900 K": [1.2, 1.2, 1.2, 1.4]}, "seebeck_mass_in_electron_masses": {"300 K": [1.7, 1.7, 1.7, 1.5], "600 K": [1.7, 1.7, 1.7, 1.7], "900 K": [1.7, 1.7, 1.7, 1.7]}, "highest_power_factor_over_relaxation_time_1e10_W_per_m_K2_s": {"300 K": 9.0, "600 K": 20, "900 K": 35}, "doping_at_that_power_factor_per_cm3": {"300 K": 2e+20, "600 K": 4e+20, "900 K": 8e+20}, "seebeck_coefficient_at_that_power_factor_microvolt_per_K": {"300 K": 148, "600 K": 154, "900 K": 143}, "gap_of_these_bands_eV": 0.94}, "structure": {"cell": {"a": 4.144, "c": 29.047}, "sites": [["Mg", "2a", 0, 0, 0], ["Hg", "4e", 0, 0, 0.1988], ["Hg", "4e", 0, 0, 0.4037], ["S", "2c", 0, 0.5, 0.25], ["S", "4f", 0, 0.5, 0.0448], ["S", "4f", 0, 0.5, 0.6476]], "relaxed_in": "r²SCAN+rVV10", "starting_structure": "a calculated one, made by putting other elements into a structure from the Materials Project or the Crystallography Open Database and relaxing it with the learned potential PET-OMat"}, "ground_state": {"method": "r²SCAN+rVV10", "program": "dft", "energy_above_hull_meV_per_atom": 50, "magnetic_order": "none"}, "notes_on_the_results": {"notes": ["HSE06's levels were calculated at every k-point. A rough fit to them, from r²SCAN's bands, served only to choose the first of those k-points.", "The bands have a gap of 0.94 eV, against a gap of 0.36 eV in r²SCAN with spin–orbit coupling.", "The sums count the calculated bands' states within 1.2 eV of the band edges, with BoltzTraP2's limit on the Fermi function's argument (fd._FD_XMAX) set to 60. For the second set, our script finds the mean squared velocity at each energy in bins of 0.005 meV, on up to eight randomly shifted k-meshes.", "BoltzTraP2 interpolated the bands from 182 k-points that symmetry leaves distinct, and misses further points near the edges by about 3 meV. The crystal's lattice planes lie up to 14.5 Å apart, so each k-point near a band edge was put on a line of 12 across the zone, at right angles to those planes. As a check, the sums were repeated with lines of half as many, and with a Fourier series that is smoother from one line to the next, each time with other random shifts. That changes the given tables of Seebeck coefficients and conductivities by 5% or less, with a coefficient's size taken as at least 86 μV/K and at most 500.", "The undoped crystal's own electrons and holes change the coefficient by 10 μV/K or more up to 10¹⁸ per cm³ at 900 K, and the second set's often at heavier doping and lower temperature too. Those values hang on the gap, and on giving electrons and holes the same relaxation time.", "The undoped values hang on the gap, and the coefficient above all on the assumption that electrons and holes have the same relaxation time. At 600 and 900 K they hold only for a perfect crystal, since a real one's defects can outnumber so few carriers. At 300 K so few carriers cross the gap that they aren't given.", "The remaining notes are on the crystal's structure and ground state.", "In r²SCAN+rVV10, a gap as narrow as this crystal's is often half the real one, or less."]}, "run_times": {"this_property": ["r²SCAN single point, 2 runs (10 atoms): 4 s (49 k-points) and 10 s (243 k-points) on 4 vCPUs (AMD EPYC 9R45).", "r²SCAN single point with band energies, 2 runs (10 atoms, 128 k-points): 8 s (bands at 3 k-points) and 31 s (bands at 74 k-points) on 4 vCPUs.", "r²SCAN+SOC single point with band energies, 7 runs (10 atoms, 81 k-points): from 11 s (bands at 5 k-points) to 55 s (bands at 55 k-points) on 16 vCPUs (AMD EPYC), summing to 3.1 min.", "Gaussian-process model of a hybrid's correction to the bands, 3 runs: 1 to 2 s each on 4 vCPUs (AMD EPYC), summing to 4 s.", "HSE06+SOC single point with band energies, 6 runs (10 atoms, 25 k-points, light settings): from 4.0 min (bands at 8 k-points) to 25 min (bands at 89 k-points) on 16 vCPUs, summing to 67 min.", "BoltzTraP2, band interpolation and Boltzmann transport, 3 runs (10 atoms, 14 bands): from 13 s (133 irreducible k-points) to 14 s (182 irreducible k-points) on 4 vCPUs (Intel Xeon), summing to 41 s.", "Together these used 19 vCPU-hours."]}}